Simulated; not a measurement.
{"molecule": "RhFCl", "what": "The cross section and rate for the ionisation of chlorofluororhodium by electrons, with its polarisability, in the gas", "formula": "ClFRh", "about": "Each species is calculated as one molecule in vacuum, in its lowest form found. Molecules are chosen to fill series, and some have never been made.", "series": ["The ions of MFCl, in the gas", "The ions of RhClX, in the gas", "The ions of RhFX, in the gas", "The ions of RhFₙCl, in the gas", "The ions of RhF₂₋ₙClₙ, in the gas", "The ions of RhFClₙ, in the gas"], "method": {"structure": "The lowest form found of the neutral, a quartet, from starts that the learned potential OrbMol-v2 proposed. It was relaxed in ωB97X-D3(BJ), in PySCF.", "cross_section": "The binary-encounter-Bethe (BEB) model of Kim and Rudd (Phys. Rev. A 50, 3954), a formula with no fitted constant, on the binding and kinetic energies of Hartree–Fock orbitals from PySCF 2.15.1. Those are in def2-TZVP. The level with the largest share (42%) of the orbital that ωB97X-D3(BJ)'s ion lacks is moved to ωB97M-V's vertical ionisation energy, as is any that lies above that, and the others keep Hartree–Fock's energies, which are often too deep. The rates depend strongly on those levels, so they're rougher than the peak. It's the total over all the ions that a collision gives, but leaves out excitation followed by autoionisation. Orbitals of like energies are listed together. Atoms beyond Ne have that basis uncontracted, and SBKJC core potentials, after Huo and Kim (Chem. Phys. Lett. 319, 576). Ionisation from those cores is left out.", "on_G₀W₀'s_levels": "The same sum, on ωB97X-D3(BJ)'s orbitals in that basis, with their binding energies from PySCF's G₀W₀ (density-fitted, by analytic continuation), and with no level moved. Each estimates a band of the photoelectron spectrum, without spin–orbit coupling, though beyond about 20 eV a real band often breaks up into satellites. Levels that DFT puts deeper than 40 eV only keep DFT's energies, and are marked so. A level's make-up is Löwdin's, in the free atoms' orbitals. Each spin has levels of its own, which only roughly stand for the ion's multiplets.", "dipole_and_polarisability": "ωB97M-V without its VV10 term, in PySCF, with all electrons in x2c-TZVPPall and diffuse functions. The polarisability is the electronic part alone, from the dipole in small static fields."}, "checks_against_measurements": ["On 1 measured peak cross section of a transition metal's compound, BEB on Hartree–Fock's levels is off by 0.30 Å² (2.0%), but that is too few to judge. BEB on G₀W₀'s levels is off by 9.7%.", "The rates, and the cross sections away from the peak, aren't checked.", "On 23 measured first photoelectron bands of transition metals' compounds (mostly closed shells), G₀W₀ is off by a mean of 0.25 eV (2.6%) and at most 0.7 eV, which passes the limit of 5% that was set beforehand. Their deeper levels aren't checked.", "On 16 measured polarisabilities (of hydrides, halides, three metallocenes and OsO4), ωB97M-V is off by a mean of 0.31 Å³ (3.6%), which passes the limit of 6% that was set beforehand, as do its trends. It had no case like this one, so this counts as unchecked."], "vertical_ionisation_energy_eV": {"ωB97M-V": 10.81, "PBE0-D3(BJ)": 10.46, "r²SCAN-D4": 10.03, "B2GP-PLYP-D3(BJ)": 10.47, "CCSD(T)": 10.57}, "Hartree–Fock_orbitals_[binding_eV,kinetic_eV,electrons]": [[12.1, 33.0, 4], [12.5, 37.9, 1], [13.7, 34.3, 1], [14.2, 73.2, 2, "moved to the ionisation energy"], [14.7, 67.1, 1], [15.4, 81.6, 2], [16.6, 77.0, 4], [17.2, 74.0, 1], [18.8, 74.7, 2], [19.5, 74.1, 1], [29.0, 16.0, 2], [40.8, 105.4, 2], [64.8, 65.7, 3], [70.6, 65.1, 2], [72.2, 65.9, 1], [103.0, 43.6, 1], [108.1, 43.3, 1], [713.7, 1013.4, 2]], "BEB_cross_section_Å²": {"12 eV": 0.0744, "15 eV": 0.884, "20 eV": 2.6, "30 eV": 5.25, "50 eV": 7.64, "70 eV": 8.35, "100 eV": 8.43, "200 eV": 7.14, "500 eV": 4.44, "1000 eV": 2.76}, "its_peak": {"eV": 88, "Å²": 8.47}, "BEB_rate_coefficient_for_Maxwellian_electrons_m³_per_s": {"kT = 2 eV": {"value": 1.2e-16, "with_the_methods'_highest_and_lowest_ionisation_energies": [1.2e-16, 1.5e-16]}, "kT = 3 eV": {"value": 1.2e-15, "with_the_methods'_highest_and_lowest_ionisation_energies": [1.2e-15, 1.3e-15]}, "kT = 5 eV": {"value": 9e-15, "with_the_methods'_highest_and_lowest_ionisation_energies": [9e-15, 9.6e-15]}, "kT = 10 eV": {"value": 5.2e-14, "with_the_methods'_highest_and_lowest_ionisation_energies": [5.2e-14, 5.4e-14]}}, "on_G₀W₀'s_levels": {"G₀W₀_levels_[binding_eV,kinetic_eV,electrons,make-up]": [[10.6, 75.2, 2, "100% Rh 4d"], [11.0, 54.7, 1, "43% Rh 4d, 22% Rh 5s"], [11.4, 54.7, 2, "61% Cl 3p, 29% Rh 4d"], [12.1, 29.4, 2, "84% Cl 3p"], [12.3, 76.5, 2, "100% Rh 4d"], [13.1, 42.5, 1, "70% Cl 3p, 25% F 2p"], [13.4, 62.6, 2, "41% F 2p, 36% Cl 3p"], [13.6, 51.9, 1, "56% Cl 3p, 35% F 2p"], [14.2, 74.9, 2, "82% F 2p"], [15.7, 71.9, 3, "52% F 2p, 38% Rh 4d"], [16.8, 72.8, 1, "49% F 2p, 34% Rh 4d"], [25.1, 16.2, 2, "92% Cl 3s"], [35.0, 106.7, 1, "94% F 2s"], [35.8, 107.8, 1, "94% F 2s"], [57.8, 65.6, 3, "99% Rh 4p", "DFT's"], [59.5, 65.6, 2, "100% Rh 4p", "DFT's"], [61.8, 65.7, 1, "99% Rh 4p", "DFT's"], [91.4, 44.0, 1, "99% Rh 4s", "DFT's"], [93.5, 44.0, 1, "99% Rh 4s", "DFT's"], [673.2, 1012.9, 2, "100% F 1s", "DFT's"]], "BEB_cross_section_Å²": {"12 eV": 0.174, "15 eV": 1.26, "20 eV": 3.44, "30 eV": 6.44, "50 eV": 9.04, "70 eV": 9.79, "100 eV": 9.82, "200 eV": 8.25, "500 eV": 5.09, "1000 eV": 3.15}, "its_peak": {"eV": 84, "Å²": 9.9}, "BEB_rate_coefficient_for_Maxwellian_electrons_m³_per_s": {"kT = 2 eV": 1.7e-16, "kT = 3 eV": 1.7e-15, "kT = 5 eV": 1.2e-14, "kT = 10 eV": 6.5e-14}, "agreement": "Its first level, at 10.57 eV, is 3% below ωB97M-V's vertical ionisation energy without its spin–orbit shift. Its peak is 17% above that on Hartree–Fock's levels, and its rate at kT = 3 eV is 38% above theirs."}, "in_ωB97M-V": {"dipole_moment_D": 0.35, "mean_polarisability_Å³": 7.0}, "atoms_in_ωB97X-D3(BJ)_Å": "Rh 0.000 0.000 0.000; F -1.099 -1.422 -0.463; Cl 1.315 1.669 0.532", "run_times": ["ωB97X-D3(BJ) relaxations of a neutral species, with its vibrations, and its single points in four functionals and with spin–orbit coupling, and its ions at that structure, its Hartree–Fock orbitals and its dipole in small fields, in PySCF (3 atoms): 543 s on 4 vCPUs (AMD EPYC).", "ωB97X-D3(BJ) single points of a neutral and its cation, with the neutral's Hartree–Fock orbitals and G0W0 levels, in PySCF (3 atoms): 43 s on 4 vCPUs (AMD EPYC)."]}